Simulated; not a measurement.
{"material": "amorphous Sb₃₉Se₂₈S₁₉Te₁₄", "nominal_atomic_percent": {"S": 19.0, "Sb": 39.0, "Se": 28.0, "Te": 14.0}, "how_its_cells_were_made": "A learned potential (a NEP) cooled 6 melts of about 100 atoms (starting temperature 1200 K) at 0.7 to 2.1 K/ps, under 0.3 GPa, and another, PET-MAD, annealed them. VASP, in r²SCAN+rVV10 without spin, then relaxed each glass's atoms and volume at 0 K. The melts were cooled under a load, which was chosen to bring six trial glasses near their measured densities. So fast a quench leaves more disorder than a real glass has, and the composition may really crystallise or unmix.", "cell": "Number 2 of 6. One cell's values scatter about the glass's.", "atoms_in_the_cell": {"S": 19, "Sb": 40, "Se": 28, "Te": 14}, "structure": {"method": "A learned potential's quench, last relaxed in r²SCAN+rVV10 by our DFT code.", "cubic_cell_side_angstrom": 14.609, "positions_angstrom": {"S": [[5.29, 8.85, 12.45], [5.2, 0.99, 3.19], [9.59, 11.37, 4.9], [12.77, 13.29, 5.13], [1.35, 2.53, 7.72], [1.48, 8.15, 8.07], [7.35, 8.33, 9.09], [3.84, 0.23, 6.58], [10.81, 7.42, 6.17], [9.55, 0.52, 5.36], [11.29, 7.01, 0.1], [7.32, 10.11, 2.71], [3.72, 9.22, 1.07], [14.07, 0.76, 2.2], [10.16, 10.52, 10.61], [10.53, 0.74, 11.07], [0.99, 14.16, 13.75], [5.33, 14.3, 10.42], [10.66, 2.05, 2.05]], "Sb": [[8.28, 9.81, 7.28], [3.01, 8.8, 11.51], [1.13, 11.24, 8.97], [2.28, 13.78, 3.03], [2.97, 0.26, 0.36], [9.65, 5.29, 13.95], [10.71, 13.0, 6.46], [10.99, 4.96, 5.68], [5.28, 1.92, 5.5], [2.19, 4.37, 12.82], [5.78, 6.46, 13.04], [13.72, 3.43, 7.4], [0.06, 7.32, 10.58], [13.86, 11.09, 5.47], [7.22, 4.9, 9.43], [5.58, 8.3, 4.59], [6.16, 14.57, 12.76], [9.81, 8.52, 1.52], [7.48, 12.29, 3.9], [8.33, 1.54, 2.86], [1.49, 0.78, 5.94], [11.63, 2.67, 9.99], [6.07, 9.98, 0.5], [13.77, 14.26, 10.49], [7.77, 5.44, 3.14], [11.56, 14.37, 2.05], [8.0, 1.3, 9.47], [14.07, 8.39, 14.48], [13.05, 7.93, 7.2], [2.76, 10.04, 3.2], [10.85, 8.95, 12.39], [7.78, 10.96, 10.91], [13.01, 7.79, 3.74], [10.07, 1.48, 13.4], [4.61, 3.11, 1.91], [4.94, 8.32, 8.47], [14.12, 1.51, 14.08], [1.94, 5.86, 7.56], [3.82, 1.6, 10.1], [14.3, 3.05, 3.24]], "Se": [[4.27, 12.16, 3.38], [8.01, 7.51, 4.75], [1.63, 11.66, 6.29], [8.6, 3.95, 5.11], [12.56, 0.75, 8.39], [11.57, 3.65, 13.2], [4.95, 6.61, 6.52], [2.1, 2.69, 4.18], [0.77, 4.93, 9.75], [3.47, 11.01, 10.26], [5.88, 2.76, 8.54], [5.24, 4.92, 3.69], [3.6, 5.9, 14.41], [1.37, 13.83, 9.23], [14.39, 5.55, 5.9], [4.11, 2.48, 12.47], [12.98, 2.09, 5.27], [14.38, 2.01, 11.34], [12.01, 9.74, 2.35], [5.9, 10.31, 6.24], [7.83, 12.08, 8.56], [14.34, 6.24, 13.01], [9.56, 3.0, 8.25], [6.9, 7.46, 0.7], [9.52, 10.29, 14.21], [1.32, 3.25, 0.38], [11.76, 14.15, 14.05], [8.26, 13.18, 12.26]], "Te": [[8.99, 6.81, 11.68], [1.56, 10.26, 13.58], [4.42, 12.69, 13.94], [11.47, 5.52, 2.96], [7.13, 3.0, 0.64], [12.05, 6.93, 9.61], [14.06, 10.77, 11.84], [0.7, 7.23, 2.12], [8.46, 13.61, 1.54], [12.42, 10.77, 7.96], [7.62, 3.26, 11.71], [0.54, 11.66, 2.31], [4.57, 5.89, 10.12], [7.41, 0.08, 6.43]]}}, "density": {"method": "The volume that VASP's r²SCAN+rVV10 gave after the learned potential's quench.", "known_error": "It was about 4% under the measured density in 32 chalcogenide glasses and films.", "g_per_cm3": 5.05}, "thermal_conductivity": {"method": "Calculated by the harmonic theory of Allen and Feldman, in r²SCAN+rVV10 without spin, by our plane-wave PAW DFT code. That relaxed the cell's atoms again at its volume, to 0.003 eV/Å, and found its force constants by perturbation theory, at 300 eV and Γ. They were interpolated to 4×4×4 wavevectors, with the long-ranged forces of the Born charges. A mode's diffusivity sums its couplings to the others by the heat flux, and we gave that sum's delta function a Gaussian's standard deviation of 0.34 meV, which is four spacings of the lower half of the modes. The modes have Bose–Einstein statistics, and the structure is frozen at every temperature. Anharmonicity, the long free paths of sound waves, any electrons' heat and a film's interfaces are left out.", "known_error": "It usually reads low, and it failed its check on changes. For about 35 chalcogenide glasses and films at room temperature, it gave a median of about 0.75 of the measured value, and 0.6 to 1.15 for eight in ten. Most bulk selenides read about 0.7, as did Ge₂Sb₂Te₅, the best-measured film, while one laboratory's films and two Te-rich glasses mostly read high. It followed the changes among bulk Ge–Ga–Se glasses, but among like tellurides it did worse than assuming none. Other temperatures are unchecked, and many such glasses soften or crystallise below 600 K.", "at_300_k_w_per_m_k": 0.17, "along_x_y_and_z_at_300_k_w_per_m_k": [0.164, 0.166, 0.18], "by_temperature_w_per_m_k": {"100 K": 0.152, "150 K": 0.162, "200 K": 0.167, "250 K": 0.169, "300 K": 0.17, "400 K": 0.171, "500 K": 0.172, "600 K": 0.172}}, "notes_on_the_results": {"remarks": ["3 of the 6 melts showed Bragg peaks at first, and ended amorphous only when cooled again, faster."]}, "run_times": ["r²SCAN+rVV10 relaxation, perturbation theory with a field and Allen–Feldman sums in our DFT code (101 atoms): 1,037 s on 16 vCPUs (AMD EPYC)."]}